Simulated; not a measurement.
{"title": "HF breaking the Si–O back bond of (*O)₃Si(CH₃), with H₂O as the proton's relay, on amorphous SiO₂ with 4.1 Si–CH₃ per nm², at site 3", "sort": "cleavage of a back bond", "process": "chemical etching, by neutral molecules or atoms in a vacuum, with no ions, light or solvent", "equation": "(*O)₃Si(CH₃) + HF(g) + H₂O(g) → (*O)₂SiF(CH₃) + *OH + H₂O(g)", "notation": "A star marks an atom that is bound to the rest of the solid, a dot a dangling bond, and (g) one molecule or atom in the gas.", "surface": "amorphous SiO₂ with 4.1 Si–CH₃ per nm². The values are those of this slab's site 3 alone, and a glass's other sites can differ widely, even with the same formula.", "molecules": ["HF, hydrogen fluoride", "H₂O, water"], "series": [{"series": "A molecule breaks one of a surface atom's bonds (the etchant: HF; the surface: amorphous SiO₂ with 4.1 Si–CH₃ per nm²; the site: 3; the bond: to *O (a back bond); the atom's end groups: (CH₃); the atom's bonds to the solid: 3)", "what_changes": "the proton's relay", "here": "H₂O"}, {"series": "A molecule breaks one of a surface atom's bonds (the etchant: HF; the proton's relay: H₂O; the atom's end groups: (CH₃); the atom's bonds to the solid: 3; the kind of bond: one to the solid)", "what_changes": "the surface and its site", "here": "amorphous SiO₂ with 4.1 Si–CH₃ per nm²; site 3; (*O)₃Si(CH₃); bond to *O (a back bond)"}], "method": {"slab": "The slab was cut from a glass that the learned potential PET-MAD-S 1.6 quenched from the melt, and that r²SCAN+rVV10 relaxed to zero stress. Its lower part is held, and the cut bonds there are capped with H or OH. That potential chose which silanols to condense, and annealed the top, and r²SCAN+rVV10 then chose among several forms. CH₃ took the place of every silanol's OH, and one Si bears two. For this record DFT relaxed all but the 34 held atoms of the slab's 113 (Si₂₉C₆H₂₄O₅₄), in a periodic cell of 12.05 by 12.04 Å at 91° (1.45 nm²) that is 27.5 Å high. The cell's sides and the held atoms' places were set beforehand, with our DFT code, another plane-wave PAW code.", "dft": "Plane-wave PAW DFT in VASP 6.6.1, with a cutoff of 500 eV, the Γ point alone, Gaussian smearing of 0.01 eV and a dipole correction. Each gas is one molecule in a box, at the same cutoff. The PAW datasets are VASP's C_GW_new, F_GW_new, H_GW, O_GW_new and Si, whose projectors are applied in real space on slabs. Structures were converged on r²SCAN+rVV10's own forces, to 0.03 eV/Å unless a doubt says otherwise, by our optimiser, in which a learned potential only chooses the next point. Each energy is then a single point from a fresh start, with its total moment held at a whole number. Where a closed shell on a slab had orbitals that polarise easily, or a narrow gap, a start with opposed moments was tried too, and a triplet if that won, if the gap was narrow or, in r²SCAN+rVV10, if one atom had filled and empty levels close together. A molecule with a small gap was tried at other total moments. Other methods began from r²SCAN+rVV10's moments, and on a slab kept an open shell's total. The lowest state is given, and that search can miss a lower one. The values in HSE06-D3(BJ), rev-vdW-DF2 and RPBE are such single points on r²SCAN+rVV10's structures, and not those methods' own minima or saddles. RPBE has no dispersion term, so can put a state that dispersion binds, as it does a large adsorbed molecule, far too high. Short launches in RPBE start each run, seed its spins, and print the charges of r²SCAN+rVV10's orbitals, which they then hold still. Their energies and forces, of which VASP can warn, aren't used. HSE06's exact exchange is on VASP's coarser grid (PRECFOCK = Fast), which by an estimate puts about 1% of such cases off by 0.02 to 0.05 eV, or over 10% of a small value.", "search": "Paths were searched with the potential PET-MAD (PET-MAD-S 1.6, learned from r²SCAN without spin), with D3(BJ) added. From 3 choices of reacting atoms it relaxed 179 poses with the bonds half made, tried to climb from 26 of them to saddles, and drove the bonds from 16 other starts, and found 42 paths, repeats included. 5 of the lowest paths were then tried in DFT. The record gives one that runs downhill from the gas if there is one, and otherwise the lowest, preferring those without side reactions. Each saddle has a negative curvature in DFT, and was followed down on both sides. A lower path, or another reaction altogether, may exist. Any barrier between the gas and the path's start wasn't searched for in DFT. Beside those counts, a second search from 40 new starts, with another learned potential, offered DFT two further paths. The path that is given came from it. The lowest product was also sought by a second search, from new starts. Adsorbed forms were then sought again, by 236 relaxations on PET-MAD, this time also keeping those in which a proton passes to a base. DFT relaxed none of the new forms.", "clusters": "A value “on a cluster” is the slab's in HSE06-D3(BJ), plus the named method's less HSE06-D3(BJ)'s on CH11FO4Si2, which is cut from each structure around the reacting atoms, with H on its 5 cut bonds. A gas is its own cluster. Those runs are PySCF's, all-electron and scalar-relativistic (X2C), with density fitting and no counterpoise correction. The functionals are in x2c-TZVPPall with added diffuse functions, and the VV10 and rVV10 terms are evaluated on densities that were converged without them. CCSD(T) is on restricted Hartree–Fock orbitals in x2c-TZVPPall, with a frozen core, and without the empty natural orbitals that MP2 and HSE06 hardly fill. MP2 adds those orbitals and the step to x2c-QZVPPall with diffuse functions, without extrapolating. Whatever the cluster leaves out, such as most of a molecule's binding by dispersion, stays the hybrid's. As a test of the cut, the change from r²SCAN+rVV10 to HSE06-D3(BJ) in the barrier differs by 0.03 eV between cluster and slab, or 3% of that value. In six steps of deposition, ωB97M-V's values on a cluster lay a mean 0.07 eV (6%) from its values on the whole slab in our DFT code, mostly binding more, and 0.19 eV (25%) for one adsorption.", "zero_point_terms": "They are harmonic, from the vibrations of 14 atoms at and around the reacting bonds, with all the others held. DFT's are from central differences of 0.03 Å, which soften the turning of an X–H, so that a free H₂'s or HF's reads up to about 200i cm⁻¹. "}, "known_errors": ["Where 17 saddles from the same search were set against experiments, mostly for small molecules on silicon and metals, r²SCAN+rVV10's energy from the gas was off by 0.38 eV on average (70% of their mean size), and too low in 16. Against seven measured activation energies of eliminations from silanes, halodisilanes and germanes in the gas, r²SCAN+rVV10 with zero-point terms was off by 0.18 eV on average (8%), and missed our mark on the changes between like reactions (0.28 eV off, or about 100% of their mean size). On those molecules ωB97M-V (7%) and CCSD(T) (5%) met our marks. The highest step of one atom's removal didn't predict the measured activation energies of eight whole etches of Si and SiO₂, and missed our mark. Three of those, all by halogens or their atoms, had a stage for which no path to a stable product was found, and the other five were off by 0.8 eV on average (about 80%). These checks, and any counts of repeated searches, are from calculations in our DFT code, another code. The quickest 26 of 28 steps that were searched afresh in both codes had the same sort of outcome, though in one a search found only a part of the path. Their r²SCAN+rVV10 barriers and other energies differed by a mean 0.018 eV (under 2%), and by at most 0.05 eV but for two reaction energies (0.13 and 0.28 eV), whose searches probably found different products. The other 2 weren't compared.", "In a random 44 steps with a whole barrier, a harder search from another seed moved that by a mean 0.04 eV (3%), and lowered no highest saddle by over 0.05 eV, but in two it found only a barrier 0.3 or 0.5 eV (5 or 48%) higher. Of eight with a partial or stray path, it lowered one by 1.05 eV (75% of those barriers' mean). Of 11 with no barrier, it gave a saddle in one. ", "Energies are electronic ones, extrapolated to no smearing, with no zero-point, thermal or entropy terms and no spin–orbit coupling. They hold for this slab and coverage, and the slab's size wasn't varied for this case.", "A lower adsorbed form may still lie nearby. "], "doubts": ["This is one patch of 1.5 nm² of one glass, whose sites differ from each other and from other patches'. It has strained small rings, and hollows about 5 Å deep. Its CH₃ are crowded, so taking one off can also release strain."], "reacting_bonds": {"mechanism_searched": "The reacting Si atom gains F, and the O atom from which it parts gains H. The proton goes by way of H₂O, which takes it and gives up one of its own.", "site_and_mechanism": "by a relay", "bonds_to_form": ["Si74–F114", "O116–H115", "O63–H117"], "bonds_to_break": ["F114–H115", "O116–H117", "Si74–O63"]}, "outcome": "One saddle was found on the path.", "values": [{"quantity": "barrier", "definition": "The energy of the saddle less that of the adsorbed complex. The path itself starts 0.14 eV above the latter, and no barrier between those two was calculated.", "eV": {"r²SCAN+rVV10": 0.99, "CCSD(T) on a cluster": 1.24, "HSE06-D3(BJ)": 1.17, "rev-vdW-DF2": 0.96, "RPBE": 1.27, "ωB97M-V on a cluster": 1.13}, "agreement": "The slab's 3 methods with dispersion span 0.21 eV, or 21% of r²SCAN+rVV10's value.", "zero_point_term_to_add_eV": {"r²SCAN+rVV10": -0.03}}, {"quantity": "saddle's energy from the gas", "definition": "The energy of the saddle less that of the reactants apart. It's negative where the saddle lies below the gas's level.", "eV": {"r²SCAN+rVV10": -0.15, "CCSD(T) on a cluster": 0.25, "HSE06-D3(BJ)": 0.09, "rev-vdW-DF2": -0.12, "RPBE": 0.84, "ωB97M-V on a cluster": 0.1}, "agreement": "The slab's 3 methods with dispersion disagree on the sign, and span 0.24 eV, or 160% of r²SCAN+rVV10's value. RPBE, without dispersion, has the opposite sign to r²SCAN+rVV10. CCSD(T) on a cluster has the opposite sign to r²SCAN+rVV10. ωB97M-V on a cluster has the opposite sign to r²SCAN+rVV10.", "zero_point_term_to_add_eV": {"r²SCAN+rVV10": 0.14}}, {"quantity": "reverse barrier", "definition": "The energy of the saddle less that of the path's end.", "eV": {"r²SCAN+rVV10": 2.19, "CCSD(T) on a cluster": 2.4, "HSE06-D3(BJ)": 2.31, "rev-vdW-DF2": 2.12, "RPBE": 2.8, "ωB97M-V on a cluster": 2.29}, "agreement": "The slab's 3 methods with dispersion span 0.19 eV, or 9% of r²SCAN+rVV10's value.", "zero_point_term_to_add_eV": {"r²SCAN+rVV10": -0.03}}, {"quantity": "adsorption energy", "definition": "The energy of the adsorbed complex less that of the reactants apart. It's negative where the gas binds, before it reacts. Only places near the reacting sites were searched.", "eV": {"r²SCAN+rVV10": -1.14, "CCSD(T) on a cluster": -0.98, "HSE06-D3(BJ)": -1.07, "rev-vdW-DF2": -1.08, "RPBE": -0.43, "ωB97M-V on a cluster": -1.03}, "agreement": "The slab's 3 methods with dispersion agree on the sign, and span 0.07 eV, or 6% of r²SCAN+rVV10's value. RPBE, without dispersion, has the same sign as r²SCAN+rVV10.", "zero_point_term_to_add_eV": {"r²SCAN+rVV10": 0.17}}, {"quantity": "reaction energy", "definition": "The energy of the products apart less that of the reactants apart. It's negative where the step releases energy. The surface after was relaxed from this path's end, and may not be in its lowest form.", "eV": {"r²SCAN+rVV10": -1.64, "CCSD(T) on a cluster": -1.54, "HSE06-D3(BJ)": -1.56, "rev-vdW-DF2": -1.59, "RPBE": -1.71, "ωB97M-V on a cluster": -1.56}, "agreement": "The slab's 3 methods with dispersion agree on the sign, and span 0.08 eV, or 5% of r²SCAN+rVV10's value. RPBE, without dispersion, has the same sign as r²SCAN+rVV10.", "zero_point_term_to_add_eV": {"r²SCAN+rVV10": 0.07}}, {"quantity": "reaction energy to the lowest product found", "definition": "The same equation's energy, to the lowest product of a separate search over sites and conformers, which a learned potential proposed and DFT relaxed. No path to that product was calculated. This case's series take this value. Its route or site: by a relay. In it Si74 is bonded to F114, O63, O77 and C94; O78 is bonded to H117 and Si71; F114 is bonded to Si74; H117 is bonded to O78.", "eV": {"r²SCAN+rVV10": -1.86, "HSE06-D3(BJ)": -1.81, "rev-vdW-DF2": -1.82, "RPBE": -1.7}, "agreement": "The slab's 3 methods with dispersion agree on the sign, and span 0.05 eV, or 3% of r²SCAN+rVV10's value. RPBE, without dispersion, has the same sign as r²SCAN+rVV10."}, {"quantity": "reaction energy before anything leaves", "definition": "The energy of the path's end less that of the reactants apart.", "eV": {"r²SCAN+rVV10": -2.34, "CCSD(T) on a cluster": -2.15, "HSE06-D3(BJ)": -2.21, "rev-vdW-DF2": -2.25, "RPBE": -1.96, "ωB97M-V on a cluster": -2.19}, "agreement": "The slab's 3 methods with dispersion agree on the sign, and span 0.13 eV, or 6% of r²SCAN+rVV10's value. RPBE, without dispersion, has the same sign as r²SCAN+rVV10.", "zero_point_term_to_add_eV": {"r²SCAN+rVV10": 0.17}}, {"quantity": "desorption energy of what leaves", "definition": "The energy of the products apart less that of the path's end. It includes the surface's relaxation afterwards, and no barrier to it was searched for. In r²SCAN+rVV10 its surface after the step lies 0.22 eV above the lowest product found, so a better way to the gas may need up to that much less.", "eV": {"r²SCAN+rVV10": 0.69, "CCSD(T) on a cluster": 0.61, "HSE06-D3(BJ)": 0.65, "rev-vdW-DF2": 0.66, "RPBE": 0.25, "ωB97M-V on a cluster": 0.62}, "agreement": "The slab's 3 methods with dispersion agree on the sign, and span 0.04 eV, or 6% of r²SCAN+rVV10's value. RPBE, without dispersion, has the same sign as r²SCAN+rVV10.", "zero_point_term_to_add_eV": {"r²SCAN+rVV10": -0.11}}], "rate_constants": {"about": "log₁₀ of rates in s⁻¹ over one saddle at one site, by harmonic transition-state theory. Each takes its method's energies, and r²SCAN+rVV10's quantum vibrations of the atoms that the zero-point terms cover, with those under 50 cm⁻¹ raised to that. The spread is that of the methods with dispersion. It isn't the whole error, since tunnelling, other paths, anharmonic motion and the other atoms' entropy are left out. None is given where a barrier is too low for the theory, or from a molecule that the method binds by under 3kT. They haven't been checked against measurements, and aren't rates of growth or etching.", "tables": [{"of": "From the adsorbed complex over the saddle. The molecule can desorb instead, so this doesn't rank gases by how readily they react.", "rates": [{"celsius": 25, "log10_per_second": {"r²SCAN+rVV10": -5.4, "CCSD(T) on a cluster": -9.5, "HSE06-D3(BJ)": -8.3, "rev-vdW-DF2": -4.8, "RPBE": -10.1, "ωB97M-V on a cluster": -7.7}, "spread_in_decades": 4.7}, {"celsius": 250, "log10_per_second": {"r²SCAN+rVV10": 1.3, "CCSD(T) on a cluster": -1.1, "HSE06-D3(BJ)": -0.4, "rev-vdW-DF2": 1.6, "RPBE": -1.4, "ωB97M-V on a cluster": 0.0}, "spread_in_decades": 2.7}, {"celsius": 600, "log10_per_second": {"r²SCAN+rVV10": 4.8, "CCSD(T) on a cluster": 3.4, "HSE06-D3(BJ)": 3.8, "rev-vdW-DF2": 5.0, "RPBE": 3.2, "ωB97M-V on a cluster": 4.0}, "spread_in_decades": 1.6}]}, {"of": "Backwards from the path's end over the saddle. The molecule can desorb instead, so this doesn't rank gases by how readily they react.", "rates": [{"celsius": 25, "log10_per_second": {"r²SCAN+rVV10": -25.3, "CCSD(T) on a cluster": -29.0, "HSE06-D3(BJ)": -27.3, "rev-vdW-DF2": -24.2, "RPBE": -35.7, "ωB97M-V on a cluster": -27.0}, "spread_in_decades": 4.8}, {"celsius": 250, "log10_per_second": {"r²SCAN+rVV10": -10.0, "CCSD(T) on a cluster": -12.1, "HSE06-D3(BJ)": -11.2, "rev-vdW-DF2": -9.4, "RPBE": -16.0, "ωB97M-V on a cluster": -11.0}, "spread_in_decades": 2.7}, {"celsius": 600, "log10_per_second": {"r²SCAN+rVV10": -2.0, "CCSD(T) on a cluster": -3.2, "HSE06-D3(BJ)": -2.6, "rev-vdW-DF2": -1.6, "RPBE": null, "ωB97M-V on a cluster": -2.5}, "spread_in_decades": 1.6}]}]}, "states": {"about": "All of these are r²SCAN+rVV10's, unless a key names another method. An atom's number is its place in the cell, and a bonded neighbour is any atom within about 1.3 times the sum of the covalent radii, which at a saddle can be a mere contact. Energies count from the surface before the step, with any arriving gas far away. An imaginary wavenumber is from DFT's curvature along a direction that the optimiser's model gave, so its size is roughly a lower limit. Stiff vibrations are the harmonic ones above 1300 cm⁻¹, of the atoms around the reacting bonds alone. A slab's gap and edges are those of the whole thin slab at its k-points, surface states and underside included, so they aren't the material's own. Where a molecule has no bound empty level, its LUMO is a state of its box. The dipole is the whole cell's, and is positive where its positive end is on top. Bader's charges are from VASP's smooth valence density, in basins that critic2 found, and in tests lay up to 0.23 e from those of our DFT code (about 6% of Si's, and 10% of H's). ", "in_order": [{"state": "the surface before the step", "is": "a minimum", "lengths_Å": {"Si74–O63": 1.66}, "stiff_vibrations_per_cm": [1444, 1447, 3038, 3106, 3179], "bonded_neighbours_Å": {"O63": "Si48 1.63, Si74 1.66", "Si74": "O77 1.61, O78 1.64, O63 1.66, C94 1.84"}, "bader_charges_e": {"O63": -1.62, "Si74": 3.12}, "gap_eV": {"r²SCAN+rVV10": 6.14, "HSE06-D3(BJ)": 6.96}, "band_edges_from_the_vacuum_eV": {"r²SCAN+rVV10": {"highest_filled": -7.25, "lowest_empty": -1.11}, "HSE06-D3(BJ)": {"highest_filled": -7.94, "lowest_empty": -0.98}}, "dipole_e_Å": 0.11, "angles_deg": {"Si74–O63–Si48": 126}}, {"state": "the first arriving gas", "is": "a molecule of HF", "lengths_Å": {"F114–H115": 0.92}, "stiff_vibrations_per_cm": [4055], "bonded_neighbours_Å": {"F114": "H115 0.92", "H115": "F114 0.92"}, "bader_charges_e": {"F114": -0.77, "H115": 0.77}, "homo_lumo_gap_eV": {"r²SCAN+rVV10": 9.72, "HSE06-D3(BJ)": 10.73}}, {"state": "the second arriving gas", "is": "a molecule of H₂O", "lengths_Å": {"O116–H117": 0.96}, "stiff_vibrations_per_cm": [1629, 3778, 3882], "bonded_neighbours_Å": {"O116": "H117 0.96, H118 0.96", "H117": "O116 0.96"}, "bader_charges_e": {"O116": -1.25, "H117": 0.62}, "homo_lumo_gap_eV": {"r²SCAN+rVV10": 7.19, "HSE06-D3(BJ)": 7.95}}, {"state": "the adsorbed complex", "is": "a minimum off the path, the lowest that was found with the gas whole, which may lie at another site", "energy_eV": -1.14, "lengths_Å": {"O116–H115": 1.58, "F114–H115": 0.96, "O116–H117": 0.97, "H117–O63": 2.04, "H118–O38": 2.04}, "bonded_neighbours_Å": {"O38": "Si34 1.65, Si45 1.65", "O63": "Si48 1.64, Si74 1.68", "F114": "H115 0.96", "H115": "F114 0.96", "O116": "H117 0.97, H118 0.97", "H117": "O116 0.97", "H118": "O116 0.97"}, "bader_charges_e": {"O38": -1.62, "O63": -1.62, "F114": -0.82, "H115": 0.77, "O116": -1.29, "H117": 0.66, "H118": 0.65, "sum over the atoms from the gas": -0.03}, "gap_eV": {"r²SCAN+rVV10": 6.07, "HSE06-D3(BJ)": 6.95}, "dipole_e_Å": -0.18}, {"state": "the path's start", "is": "a minimum", "energy_eV": -1.0, "lengths_Å": {"Si74–F114": 4.86, "O116–H115": 1.56, "O63–H117": 1.86, "F114–H115": 0.96, "O116–H117": 0.97, "Si74–O63": 1.69}}, {"state": "the saddle", "is": "a saddle", "energy_eV": -0.15, "lengths_Å": {"Si74–F114": 1.79, "O116–H115": 1.02, "O63–H117": 1.32, "F114–H115": 1.52, "O116–H117": 1.13, "Si74–O63": 1.83}, "angles_deg": {"H115–F114–Si74": 118, "O63–Si74–F114": 82, "F114–H115–O116": 140, "H117–O116–H115": 91, "O116–H117–O63": 164, "Si74–O63–H117": 109}, "imaginary_wavenumber_per_cm": 343, "bonded_neighbours_Å": {"O63": "Si48 1.64, Si74 1.83", "Si74": "O77 1.63, O78 1.75, O63 1.83, F114 1.79, C94 1.87", "F114": "Si74 1.79", "H115": "O116 1.02", "O116": "H118 0.97, H115 1.02, H117 1.13", "H117": "O116 1.13"}, "bader_charges_e": {"O63": -1.56, "Si74": 3.13, "F114": -0.85, "H115": 0.73, "O116": -1.31, "H117": 0.67}, "gap_eV": {"r²SCAN+rVV10": 5.63, "HSE06-D3(BJ)": 6.6}, "dipole_e_Å": -0.19}, {"state": "the path's end", "is": "a minimum", "energy_eV": -2.34, "lengths_Å": {"Si74–F114": 1.59, "O116–H115": 0.97, "O63–H117": 0.99, "F114–H115": 3.97, "O116–H117": 1.69, "Si74–O63": 4.25}, "bonded_neighbours_Å": {"O63": "H117 0.99, Si48 1.60", "Si74": "F114 1.59, O78 1.61, O77 1.63, C94 1.84", "F114": "Si74 1.59", "H115": "O116 0.97", "O116": "H115 0.97, H118 0.97", "H117": "O63 0.99"}, "bader_charges_e": {"O63": -1.52, "Si74": 3.14, "F114": -0.85, "H115": 0.65, "O116": -1.27, "H117": 0.71}, "gap_eV": {"r²SCAN+rVV10": 5.75, "HSE06-D3(BJ)": 6.6}, "dipole_e_Å": 0.06}, {"state": "the surface after the step", "is": "a minimum", "lengths_Å": {"Si74–F114": 1.59, "O63–H117": 0.96, "Si74–O63": 4.34}, "stiff_vibrations_per_cm": [1445, 1449, 3035, 3112, 3132, 3848], "bonded_neighbours_Å": {"O63": "H117 0.96, Si48 1.62", "Si74": "F114 1.59, O78 1.61, O77 1.63, C94 1.84", "F114": "Si74 1.59", "H117": "O63 0.96"}, "bader_charges_e": {"O63": -1.47, "Si74": 3.15, "F114": -0.85, "H117": 0.68}, "gap_eV": {"r²SCAN+rVV10": 5.83, "HSE06-D3(BJ)": 6.67}, "band_edges_from_the_vacuum_eV": {"r²SCAN+rVV10": {"highest_filled": -7.09, "lowest_empty": -1.26}, "HSE06-D3(BJ)": {"highest_filled": -7.76, "lowest_empty": -1.1}}, "dipole_e_Å": 0.0}, {"state": "the leaving gas", "is": "a molecule of H₂O", "lengths_Å": {"O116–H115": 0.96}, "stiff_vibrations_per_cm": [1630, 3780, 3883], "bonded_neighbours_Å": {"H115": "O116 0.96", "O116": "H118 0.96, H115 0.96"}, "bader_charges_e": {"H115": 0.62, "O116": -1.24}, "homo_lumo_gap_eV": {"r²SCAN+rVV10": 7.2, "HSE06-D3(BJ)": 7.95}}]}, "structures": {"about": "Positions in Å of the reacting groups and the atoms that hold them, with the vacuum along +z. The minima and saddles are r²SCAN+rVV10's. The slab is periodic in its plane, so two bonded atoms may be printed a cell apart.", "the path's start": "Si48 7.58 2.39 12.01; O63 7.02 2.69 13.52; Si74 7.36 1.80 14.91; O77 6.21 0.67 14.94; O78 8.77 0.97 14.84; C94 7.15 2.78 16.45; F114 3.74 5.01 15.36; H115 3.93 4.44 14.61; O116 4.32 3.50 13.42; H117 5.22 3.14 13.49; H118 3.72 2.75 13.30", "the saddle": "Si48 7.62 2.38 11.98; O63 6.93 2.68 13.44; Si74 7.18 1.94 15.10; O77 6.14 0.68 15.08; O78 8.57 1.01 14.59; C94 7.85 2.43 16.78; F114 5.82 3.04 15.50; H115 4.71 3.19 14.48; O116 4.58 3.28 13.47; H117 5.65 2.98 13.29; H118 3.92 2.64 13.16", "the path's end": "Si48 7.50 2.58 11.98; O63 6.77 3.31 13.20; Si74 8.03 0.62 16.24; O77 6.91 0.36 15.08; O78 9.50 0.31 15.65; C94 7.75 -0.31 17.80; F114 7.91 2.17 16.60; H115 4.60 1.46 14.53; O116 4.46 2.33 14.15; H117 5.89 2.97 13.51; H118 3.67 2.26 13.60"}, "run_times": ["search for the lowest product with the learned potential PET-MAD and D3(BJ), 2 runs (115 to 118 atoms): 479 to 715 s each on 16 vCPUs (AMD EPYC, Intel Xeon).", "search for the step's paths with the learned potential PET-MAD and D3(BJ) (118 atoms): 2,653 s on 16 vCPUs (Intel Xeon).", "starts for a second search with the learned potential PET-MAD and D3(BJ) (118 atoms): 614 s on 8 vCPUs (AMD EPYC).", "searches for saddles and their ends with a learned potential, and not DFT (118 atoms): 59 s on one shared H100.", "single points on a second search's paths with the learned potential PET-MAD and D3(BJ) (118 atoms): 263 s on 4 vCPUs (AMD EPYC).", "first guesses at the step's saddles with the learned potential PET-MAD and D3(BJ) (115 atoms): 577 s on 16 vCPUs (AMD EPYC).", "relaxations with a learned potential, and not DFT (115 atoms): 58 s on one shared H100.", "checks of the proposed structures with the learned potential PET-MAD and D3(BJ) (115 atoms): 40 s on 8 vCPUs (AMD EPYC).", "search for adsorbed complexes with the learned potential PET-MAD and D3(BJ), 2 runs (118 atoms): 466 to 519 s each on 16 vCPUs (Intel Xeon).", "single points of a molecule or a capped cluster in HSE06-D3(BJ), ωB97M-V, r²SCAN+rVV10, in a triple-zeta basis, in PySCF, 8 runs (2 to 19 atoms): 10 to 139 s each on 8 vCPUs (AMD EPYC).", "CCSD(T) of a molecule or a capped cluster in a triple-zeta basis, with MP2 in a quadruple-zeta one, in PySCF, 4 runs (2 to 14 atoms): 6 to 178 s each on 8 vCPUs (AMD EPYC).", "CCSD(T) of a molecule or a capped cluster in a triple-zeta basis, with MP2 in a quadruple-zeta one, in PySCF, 4 runs (16 to 19 atoms): 227 to 580 s each on 16 vCPUs (AMD EPYC, Intel Xeon)."]}